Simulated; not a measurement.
{"formula": "KBiGeTe3", "space_group": "P3m1", "property": "Bader charges", "method": {"name": "r²SCAN+rVV10, with Bader's analysis of the density", "program": "our DFT code", "known_error": "In our tests on over 100 crystals, our DFT code's and VASP's mean charges of an element differed by 0.01 e in the median, and by about 0.3 e at most, in perchlorates, where our DFT code's match a calculation with all the electrons."}, "notes": ["Sites are numbered by element in the order of the structure's list, and are given only where an element's atoms differ by 0.05 e or more.", "A Bader charge is not an oxidation state: in a salt it's usually smaller, and in an alloy it also counts how the atoms share the space.", "Our own script averages the atoms' charges, and gives any maximum of the density on a bond between two like atoms of a non-metal or metalloid to those atoms.", "The values leave out spin–orbit coupling.", "The remaining notes are on the crystal's structure and ground state.", "The ground state's two gaps alone don't show whether spin–orbit coupling has inverted the bands.", "Without spin–orbit coupling, the gap in r²SCAN+rVV10 of a compound of Pb, Bi or Po can be far wider than the real one, as it is in PbTe and Bi₂Te₃.", "With spin–orbit coupling a gap in r²SCAN+rVV10 is usually too narrow, unless the bands are inverted, so it needn't be nearer the real one than the gap without."], "values": {"mean_charges_e": {"K": 0.78, "Bi": 0.84, "Ge": 0.5, "Te": -0.7}, "charges_of_unlike_sites_e": {"Te1": -0.56, "Te2": -0.73, "Te3": -0.82}, "mean_basin_volumes_Å3": {"K": 22.6, "Bi": 26.3, "Ge": 21.3, "Te": 42.6}}, "structure": {"cell": {"a": 4.393, "c": 11.84}, "sites": [["K", "1a", 0, 0, 0], ["Bi", "1b", "1/3", "2/3", 0.3575], ["Ge", "1c", "2/3", "1/3", 0.6764], ["Te", "1a", 0, 0, 0.5131], ["Te", "1b", "1/3", "2/3", 0.7967], ["Te", "1c", "2/3", "1/3", 0.2017]], "relaxed_in": "r²SCAN+rVV10", "starting_structure": "a calculated one, made by putting other elements into a structure from the Materials Project or the Crystallography Open Database and relaxing it with the learned potential PET-OMat"}, "ground_state": {"method": "r²SCAN+rVV10", "program": "our DFT code", "energy_above_hull_meV_per_atom": 35, "magnetic_order": "none"}, "run_times": {"this_property": ["Our DFT code, r²SCAN+rVV10 single point with Bader charges (6 atoms, 243 k-points): 30 s on 4 vCPUs (Intel Xeon)."]}}